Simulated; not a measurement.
{"formula": "LaSF", "space_group": "P6_3/mmc", "property": "relaxed structure and formation energy", "method": {"name": "r²SCAN", "program": "dft", "known_error": "On oxides and halides in our tests, it missed measured formation enthalpies by 0.07 eV per atom and volumes by 1% on average. Its competing phases and elements may have used any of our builds. Put on one zero, their energies agreed within 0.13 meV per atom in nine of ten, but about one magnetic run in fifty ended in another state."}, "notes": ["A learned potential took the relaxation's first steps, and DFT finished it. No distortion of lower symmetry was looked for, except any that an order of spins or orbitals brings, so the crystal may be unstable against one.", "The hull is built from a list of measured and predicted phases of these elements, in the same method. Most of those were relaxed by a learned potential and then loosely by DFT, which in a few left the potential's cell as it was.", "The formation energy is relative to double hcp La, orthorhombic S₈ and F₂ molecules.", "The gap in r²SCAN is typically 20 to 30% too narrow, by our tests."], "structure": {"cell": {"a": 4.175, "c": 7.806}, "sites": [["La", "2c", "1/3", "2/3", 0.25], ["S", "2a", 0, 0, 0], ["F", "2d", "1/3", "2/3", 0.75]], "relaxed_in": "r²SCAN", "before_relaxation": {"source": "a calculated one from the Open Quantum Materials Database", "space_group": "P6_3/mmc", "cell": {"a": 4.156, "c": 7.661}, "sites": [["La", "2c", "1/3", "2/3", 0.25], ["S", "2a", 0, 0, 0], ["F", "2d", "1/3", "2/3", 0.75]]}}, "values": {"formation_energy_eV_per_atom": -3.428, "energy_above_hull_meV_per_atom": 30, "cohesive_energy_eV_per_atom": 6.02, "band_gap_eV": 2.34, "gap_is_direct": true, "least_direct_gap_eV": 2.34, "density_g_per_cm3": 5.36, "volume_Å3_per_atom": 19.63, "magnetic_order": "none", "dimensions_of_bonding": 3, "is_polar": false, "nearest_neighbours_Å": {"La–F": 2.41, "La–S": 3.1}, "neighbours": {"La": "3 F at 2.41 Å and 6 S at 3.10 Å", "S": "6 La at 3.10 Å", "F": "3 La at 2.41 Å"}, "lowest_mixture_of_other_formulas": [{"formula": "La2SF4", "space_group": "R-3m", "share_of_atoms": 0.583, "formation_energy_eV_per_atom": -4.058, "structure_is_from": "OQMD"}, {"formula": "La2S3", "space_group": "Pnma", "share_of_atoms": 0.417, "formation_energy_eV_per_atom": -2.517, "structure_is_from": "the Materials Project"}], "energy_above_that_mixture_meV_per_atom": -12}, "measured": ["Measured on LaSF (P4/nmm): band gap 2.8 eV (optical absorption edge).", "Measured on LaSF (P4/nmm): band gap 2.71 eV (powder, diffuse reflectance).", "Measured on LaSF (tetragonal PbFCl type, P4/nmm): density 5.581 g/cm³ (X-ray density).", "Measured on LaSF (tetragonal PbFCl type, P4/nmm): density 5.54 g/cm³ (X-ray density).", "Measured on LaSF (tetragonal, PbFCl type, P4/nmm): optical gap 3.0 eV (diffuse reflectance).", "Measured on LaSF (P4/nmm): optical gap 2.8 eV (at an unstated temperature).", "Measured on LaSF (P4/nmm): volume 18.96 Å³/atom (diffraction).", "Measured on LaSF (P4/nmm): volume 19.09 Å³/atom (diffraction)."], "notes_on_the_results": {"notes": ["Through its 6 S and 3 F, La shares faces with 6 La, edges with 6 La, and corners with 6 La.", "The crystal lies 30 meV per atom above another structure of this formula, a measured one (COD 1521890) in space group P4/nmm. That structure has a formation energy of −3.459 eV per atom and 19.1 Å³ per atom, and is listed with 6 atoms in its primitive cell. On its own mesh of k-points, that structure's gap is 1.9 eV in r²SCAN.", "The relaxed crystal is itself among the listed phases, one built by analogy with a form of LaSeF.", "No moments survive from a start with parallel spins.", "The band gap is direct, at Γ."]}, "run_times": {"relaxation_and_ground_state": ["The learned potential PET-MAD, first guess at the structure, which DFT may not use (6 atoms): 9 s on 4 vCPUs (AMD EPYC).", "r²SCAN single point, 2 runs (6 atoms): 5 s (108 k-points, spin-polarised) and 9 s (405 k-points) on 4 vCPUs.", "r²SCAN relaxation (6 atoms, 108 k-points, 5 steps): 12 s on 4 vCPUs (Intel Xeon).", "r²SCAN single point with band energies, 2 runs (6 atoms, 108 k-points): 8 s (bands at 3 k-points) and 11 s (bands at 64 k-points) on 4 vCPUs (Intel Xeon).", "Together these used 3.6 vCPU-minutes."]}}